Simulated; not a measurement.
{"formula": "C8H8Cl2N4Pd", "space_group": "P-1", "property": "effective masses", "method": {"name": "r²SCAN+rVV10 without spin–orbit coupling or phonons, as the bare bands' conductivity masses, averaged over each edge's carriers at 300 K", "program": "The DFT code and BoltzTraP2 26.3.1"}, "notes": ["A carrier's mass is the harmonic mean over directions.", "The distance to the next band is the least at one k-point, among the states within 0.1 eV of the edge.", "A density-of-states mass gives the effective density of states at 300 K, and can lie under the conductivity mass where a band isn't parabolic.", "Values are capped at 50 mₑ. A heavier mass is only rough, and the interpolation's noise can make it far too light.", "Coordinates of k are in the reciprocal axes of the conventional cell.", "The remaining notes are on the crystal's structure and ground state.", "In a crystal of molecules, the gap in r²SCAN+rVV10 was typically 35 to 45% narrower than by G₀W₀ in our tests."], "caution": "Some of these results are doubtful; see the notes after them.", "structure": {"cell": {"a": 7.991, "b": 8.414, "c": 9.478, "alpha": 83.86, "beta": 65.37, "gamma": 62.99}, "sites": [["Pd", "1a", 0, 0, 0], ["Pd", "1g", 0, 0.5, 0.5], ["C", "2i", 0.1626, 0.1263, 0.3859], ["C", "2i", 0.1978, 0.6204, 0.0421], ["C", "2i", 0.2094, 0.5042, 0.7865], ["C", "2i", 0.2547, 0.9409, 0.3859], ["C", "2i", 0.2765, 0.4367, 0.0119], ["C", "2i", 0.2867, 0.9909, 0.6123], ["C", "2i", 0.2814, 0.3763, 0.8801], ["C", "2i", 0.3184, 0.8703, 0.5028], ["N", "2i", 0.1259, 0.7344, 0.9485], ["N", "2i", 0.1354, 0.232, 0.4968], ["N", "2i", 0.1318, 0.6794, 0.8204], ["N", "2i", 0.1967, 0.1678, 0.6098], ["H", "2i", 0.106, 0.1914, 0.2988], ["H", "2i", 0.1896, 0.6787, 0.1424], ["H", "2i", 0.2116, 0.467, 0.6793], ["H", "2i", 0.273, 0.8581, 0.2954], ["H", "2i", 0.3329, 0.3469, 0.0902], ["H", "2i", 0.3358, 0.9457, 0.7065], ["H", "2i", 0.3364, 0.2351, 0.8514], ["H", "2i", 0.3905, 0.7275, 0.5112], ["Cl", "2i", 0.3046, 0.9631, 0.0003], ["Cl", "2i", 0.3235, 0.4886, 0.3625]], "relaxed_in": "r²SCAN+rVV10", "starting_structure": "a measured one from the Crystallography Open Database"}, "values": {"electron_mass_mₑ": 2.9, "electron_masses_by_direction_mₑ": {"at 16° from [1−10]": 1.9, "at 4° from [011]": 2.9, "at 16° from [11−1]": 5.7}, "electron_density_of_states_mass_mₑ": 2.6, "effective_density_of_conduction_states_at_300_K_per_cm3": 1e+20, "conduction_bottom_at": "zone-boundary point k = (0, 0, 0.5)", "distance_to_the_next_conduction_band_eV": 0.13, "hole_mass_mₑ": 12, "hole_masses_by_direction_mₑ": {"along a": 4.0, "normal to the ab plane": "over 50", "at 6° from the normal to the ac plane": "over 50"}, "hole_density_of_states_mass_mₑ": 12, "effective_density_of_valence_states_at_300_K_per_cm3": 1.1e+21, "valence_top_at": "zone-boundary point k = (0, 0.5, 0)", "distance_to_the_next_valence_band_eV": 0.05}, "ground_state": {"method": "r²SCAN+rVV10", "program": "dft", "energy_above_hull_meV_per_atom": 332, "magnetic_order": "none"}, "notes_on_the_results": {"notes": ["Holes, whose edge lies at the zone-boundary point k = (0, 0.5, 0): 4.04 mₑ along a, 140 normal to the ab plane and 510 at 6° from the normal to the ac plane, with a harmonic mean of 11.7. Their density-of-states mass, with all bands and valleys, is 12.2 mₑ. At the edge's own wavevector, the next band lies 0.17 eV lower. Among the states within 0.1 eV of the edge, that vertical distance falls to about 0.05 eV.", "HSE06 puts the valence top at Γ, so the holes' masses may differ from these."], "on_the_method": {"known_error": "We have no test on crystals of molecules or on bands as narrow as its holes', whose masses depend strongly on the functional, and whose real carriers often hop as small polarons."}}, "run_times": {"this_property": ["r²SCAN+rVV10 single point with band energies, 5 runs (46 atoms, 3×3×3 k-mesh): from 8 s (bands at 1 k-point) to 45 s (bands at 320 k-points) on 16 vCPUs (AMD EPYC), summing to 2.4 min.", "BoltzTraP2, band interpolation and Boltzmann transport (46 atoms, 11 bands, 324 irreducible k-points): 6 s on 4 vCPUs (AMD EPYC).", "Together these used 38 vCPU-minutes."]}}